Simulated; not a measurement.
{"formula": "KBS4O12Cl4", "space_group": "Cc", "property": "relaxed structure and formation energy", "method": {"name": "r²SCAN", "program": "dft", "known_error": "On oxides and halides in our tests, it missed measured formation enthalpies by 0.07 eV per atom and volumes by 1% on average. Its competing phases and elements may have used one too. Put on one zero, their energies agreed within 0.13 meV per atom in nine of ten, but about one magnetic run in fifty ended in another state."}, "notes": ["The hull is built from a list of measured and predicted phases of these elements, in the same method. Most of those were relaxed by a learned potential and then loosely by DFT, which in a few left the potential's cell as it was.", "A label such as S1 counts that element's sites, in the structure's order.", "Our list of phases has no other structure of this formula, so none was compared.", "The gap in r²SCAN is typically 20 to 30% too narrow, by our tests."], "values": {"formation_energy_eV_per_atom": -1.352, "energy_above_hull_meV_per_atom": 5, "cohesive_energy_eV_per_atom": 3.99, "band_gap_eV": 5.4, "gap_is_direct": false, "least_direct_gap_eV": 5.41, "density_g_per_cm3": 2.04, "volume_Å3_per_atom": 18.94, "magnetic_order": "none", "dimensions_of_bonding": 3, "is_polar": true, "nearest_neighbours_Å": {"S–O": 1.42, "B–O": 1.46, "S–Cl": 2.01, "K–O": 2.69}, "neighbours": {"K": "6 O at 2.69 to 2.82 Å", "B": "4 O (1 at 1.46, 2 at 1.47 and 1 at 1.48 Å)", "S1, S2, S3 and S4": "3 O at 1.42 to 1.55 Å and 1 Cl at 2.01 to 2.03 Å", "Cl1, Cl2, Cl3 and Cl4": "1 S at 2.01 to 2.03 Å", "O1, O2, O10 and O11": "1 B at 1.46 to 1.48 Å and 1 S at 1.54 to 1.55 Å (B–O–S 126 to 127°)", "O3, O5, O6, O7, O8 and O12": "1 S at 1.42 to 1.43 Å and 1 K at 2.69 to 2.82 Å", "O4 and O9": "1 S at 1.42 Å"}, "lowest_mixture_of_other_formulas": [{"formula": "KBS2O8", "space_group": "P4/ncc", "share_of_atoms": 0.545, "formation_energy_eV_per_atom": -1.809, "structure_is_from": "the Materials Project"}, {"formula": "SO2Cl2", "space_group": "Fdd2", "share_of_atoms": 0.455, "formation_energy_eV_per_atom": -0.815, "structure_is_from": "the Materials Project"}], "energy_above_that_mixture_meV_per_atom": 5}, "measured": ["Measured: volume 18.45 Å³/atom (diffraction)."], "structure": {"cell": {"a": 8.198, "b": 20.375, "c": 10.547, "beta": 108.9}, "sites": [["K", "4a", 0.0039, 0.0834, 0.0042], ["B", "4a", 0.0678, 0.3792, 0.9044], ["S", "4a", 0.1638, 0.3514, 0.6902], ["S", "4a", 0.3415, 0.0204, 0.3581], ["S", "4a", 0.3576, 0.4082, 0.1045], ["S", "4a", 0.4071, 0.2242, 0.4675], ["Cl", "4a", 0.0695, 0.1461, 0.6269], ["Cl", "4a", 0.1645, 0.246, 0.3521], ["Cl", "4a", 0.4298, 0.1751, 0.0608], ["Cl", "4a", 0.4723, 0.0465, 0.7881], ["O", "4a", 0.1126, 0.3986, 0.7859], ["O", "4a", 0.2183, 0.3608, 0.0199], ["O", "4a", 0.235, 0.0565, 0.2457], ["O", "4a", 0.2439, 0.2936, 0.7576], ["O", "4a", 0.2652, 0.0136, 0.9428], ["O", "4a", 0.2453, 0.39, 0.6153], ["O", "4a", 0.3407, 0.4155, 0.2343], ["O", "4a", 0.3687, 0.4652, 0.029], ["O", "4a", 0.4004, 0.1895, 0.5829], ["O", "4a", 0.4555, 0.1782, 0.3689], ["O", "4a", 0.4866, 0.064, 0.4475], ["O", "4a", 0.5045, 0.2835, 0.4829]], "relaxed_in": "r²SCAN", "before_relaxation": {"source": "a calculated one from the Materials Project", "space_group": "Cc", "cell": {"a": 8.368, "b": 20.791, "c": 10.76, "beta": 109.05}, "sites": [["K", "4a", 0, 0.083, 0], ["B", "4a", 0.0704, 0.3791, 0.903], ["S", "4a", 0.1704, 0.3506, 0.6927], ["S", "4a", 0.3349, 0.0246, 0.3531], ["S", "4a", 0.3574, 0.4089, 0.1048], ["S", "4a", 0.4066, 0.2233, 0.4638], ["Cl", "4a", 0.0612, 0.1489, 0.6371], ["Cl", "4a", 0.1682, 0.2429, 0.3443], ["Cl", "4a", 0.4412, 0.1754, 0.0613], ["Cl", "4a", 0.4523, 0.0479, 0.7901], ["O", "4a", 0.1173, 0.3972, 0.7863], ["O", "4a", 0.2177, 0.3628, 0.0203], ["O", "4a", 0.2392, 0.0606, 0.2392], ["O", "4a", 0.2486, 0.2934, 0.7591], ["O", "4a", 0.2515, 0.0038, 0.9366], ["O", "4a", 0.2522, 0.3891, 0.6206], ["O", "4a", 0.3352, 0.4193, 0.2301], ["O", "4a", 0.3791, 0.4631, 0.0289], ["O", "4a", 0.3962, 0.189, 0.5765], ["O", "4a", 0.462, 0.1783, 0.369], ["O", "4a", 0.4869, 0.0644, 0.4413], ["O", "4a", 0.4996, 0.2826, 0.4802]]}}, "notes_on_the_results": {"notes": ["DFT reaches this structure both by itself and after a learned potential has taken the relaxation's first steps. No distortion of lower symmetry was looked for, except any that an order of spins or orbitals brings, so the crystal may be unstable against one.", "Through its 4 O, B shares corners with 4 S. Through its 1 Cl and 3 O, each S shares a corner with 1 B. That count leaves out K.", "The formation energy is relative to bcc K, α-rhombohedral B, orthorhombic S₈, Cl₂ molecules and O₂ molecules.", "The relaxed crystal is itself among the listed phases, one from the Materials Project, and the Materials Project or the COD lists a sample in its space group.", "No moments survive from a start with parallel spins.", "The band gap is indirect, from the zone-boundary point k = (0.5, 0.5, −0.5) to Γ. The least direct gap lies at Γ. Here k is in the reciprocal axes of the conventional cell."]}, "run_times": {"relaxation_and_ground_state": ["The learned potential PET-MAD, first guess at the structure, which DFT may not use (44 atoms): 33 s on 4 vCPUs (AMD EPYC).", "r²SCAN single point, 3 runs (44 atoms): from 22 s (12 k-points, spin-polarised) to 39 s (20 k-points, spin-polarised) on 16 vCPUs (AMD EPYC), summing to 97 s.", "r²SCAN relaxation, 2 runs (44 atoms): 29 s (10 k-points, 7 steps) and 69 s (20 k-points, 12 steps) on 16 vCPUs (AMD EPYC).", "r²SCAN single point with band energies, 2 runs (44 atoms, 12 k-points): 33 s (bands at 15 k-points) and 62 s (bands at 46 k-points) on 16 vCPUs (AMD EPYC).", "Together these used 80 vCPU-minutes."]}}